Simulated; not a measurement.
{"formula": "La3Au4Zn7", "space_group": "C2/m", "property": "plasma frequency and Fermi velocity", "method": {"name": "r²SCAN", "program": "The DFT code and BoltzTraP2 26.3.1", "known_error": "In our tests on 28 metals, its plasma frequencies missed the measured ones by 13% in the median and were mostly too high, most of all in the magnets Fe and FeSn, at 1.7 and 2.6 times the measured."}, "notes": ["BoltzTraP2 interpolated the bands from 4236 irreducible k-points. The sums over the Fermi surface are at 300 K, without spin–orbit coupling. The plasma frequency is Drude's, unscreened. All electrons are taken to have one mean free path λ, which isn't calculated. Correlations that make electrons heavier are left out."], "structure": {"cell": {"a": 16.184, "b": 4.518, "c": 9.216, "beta": 123.6}, "sites": [["La", "2a", 0, 0, 0], ["La", "4i", 0.2973, 0, 0.2985], ["Au", "4i", 0.1265, 0, 0.8435], ["Au", "4i", 0.3462, 0, 0.7106], ["Zn", "2c", 0, 0, 0.5], ["Zn", "4i", 0.1344, 0, 0.4225], ["Zn", "4i", 0.3341, 0, 0.9857], ["Zn", "4i", 0.4993, 0, 0.3153]], "relaxed_in": "r²SCAN", "starting_structure": "a calculated one from the Alexandria database"}, "values": {"plasma_frequency_eV": 3.38, "rms_fermi_velocity_1e5_m_per_s": 4.38, "resistivity_times_mean_free_path_1e-16_ohm_m2": 20.5, "lowest_plasma_frequency_eV": 2.67, "highest_plasma_frequency_eV": 4.27, "resistivity_times_mean_free_path_along_best_axis_1e-16_ohm_m2": 13.8, "resistivity_times_mean_free_path_along_worst_axis_1e-16_ohm_m2": 30.5}, "ground_state": {"method": "r²SCAN", "program": "dft", "energy_above_hull_meV_per_atom": 4, "magnetic_order": "none"}, "notes_on_the_results": {"notes": ["The plasma frequency is 4.27 eV along b, 2.98 at 24° from [101] and 2.67 at 11° from [10−1], with a root mean square of 3.38. On their own k-mesh, these sums have 0.46 states per eV and atom at the Fermi level.", "The resistivity times λ is 13.8 × 10⁻¹⁶ Ω m² along b, 24.3 at 19° from the normal to the bc plane and 30.5 at 19° from c, with a harmonic mean of 20.5."]}, "run_times": {"this_property": ["r²SCAN single point with band energies, 13 runs (14 atoms, 144 k-points): from 11 s (bands at 72 k-points) to 71 s (bands at 1,059 k-points) on 16 vCPUs, summing to 9.2 min.", "BoltzTraP2, band interpolation and Boltzmann transport, 4 runs (14 atoms, 9 bands): from 2 s (72 irreducible k-points) to 14 s (1,574 irreducible k-points) on 4 vCPUs (AMD EPYC), summing to 24 s.", "BoltzTraP2, band interpolation and Boltzmann transport (14 atoms, 9 bands, 4,236 irreducible k-points): 60 s on 32 vCPUs (AMD EPYC).", "Together these used 3.0 vCPU-hours."]}}